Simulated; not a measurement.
{"material": "amorphous SiO₂/largely crystalline HfO₂ with an oxide layer of 50% Ge and 50% Mo", "family": "dipole layers between amorphous silica and largely crystalline hafnia", "design": {"dopant": "Mo", "codopant": "Ge", "share": 50}, "added_cations_1e14_per_cm2": {"Ge": 3.63, "Mo": 3.63}, "method": "Learned potentials made this structure. NEP89 quenched the two films, and PET-MAD relaxed them, and then, with every mass set to 25 u, melted the middle of the stack at 5000 K, held it at 3200 K for 4.5 ps, cooled it to 1400 K in 9 ps and then to 100 K, and relaxed it. r²SCAN at 500 eV (PAW, Γ point, dipole correction) then relaxed it for up to 12 steps, towards 0.12 eV/Å. Atoms tagged 0 stayed where the potentials put them, and those tagged 2 moved as one body. The undoped stacks' and crystalline oxides' values were calculated beforehand in the DFT code, with the same PAW files. A threshold shift is the vacuum step of a blank, which is the same stack with a layer of HfO₂, less this stack's.", "check_against_measurements": "This method missed its check: for six elements, differences between mean shifts were 0.32 V off, where 0.25 was allowed and predicting no change gives 0.44. That supports a large change's direction, and not its size. The other quantities are unchecked. No measured shift was compared for Ge. No measured shift was compared for Mo.", "limits": "There is no silicon channel, gate metal or fixed charge, and the layer was put at the interface by hand. The potentials have no explicit long-range electrostatics. PET-MAD's energies favour large dipoles more than r²SCAN's do, so it probably exaggerates differences between layers. The slab's free faces can set its gap. The melt's height is fixed by an assumed volume for each oxide, which the added thickness mostly repeats.", "note": "This is one small glass. Its step scatters from glass to glass by 0.6 to 1.2 V, depending on the layer, so only the mean of many is a prediction. A state's shares are as the DFT code divides it among the atoms, and another division would give other shares.", "zero_of_the_shifts": "The blank only adds HfO₂ to HfO₂, which should shift nothing, yet its vacuum step lies 0.26 ± 0.05 V from that of the stack with no layer, for an unknown cause. So the zero of these shifts is unsure by about that much, and those from the blank were mostly more negative than the measured ones.", "threshold_shift_of_all_cells_V": {"mean": -0.362, "standard_error": 0.067, "cells": 127, "mean_from_the_stack_with_no_layer": -0.097}, "r2SCAN": {"vacuum_step_hafnia_less_silica_eV": -1.035, "slab_gap_eV": 2.004, "highest_filled_state_shares": {"O": 0.94, "Si": 0.0, "Hf": 0.06, "Ge": 0.0, "Mo": 0.0}, "lowest_empty_state_shares": {"O": 0.37, "Si": 0.0, "Hf": 0.02, "Ge": 0.01, "Mo": 0.59}, "threshold_shift_V": -0.64, "largest_force_left_eV_per_angstrom": 0.303, "dopants": {"Ge": {"effective_coordination_number": 4.47, "oxygen_bond_angstrom": 1.801, "share_of_its_oxygens_on_Si": 0.35, "share_of_its_oxygens_on_Hf": 0.59}, "Mo": {"effective_coordination_number": 4.4, "oxygen_bond_angstrom": 1.813, "share_of_its_oxygens_on_Si": 0.22, "share_of_its_oxygens_on_Hf": 0.56}}, "Si_O_Si_bridges": 40, "oxygens_on_one_Si": 15, "O_O_bonds": 0}, "structure_from_the_learned_potentials": {"cell_angstrom": [10.5, 10.5, 30.0], "elements": "O O O Si O O O Si Si Si O O O O Si O O O O O O O O O O Si Si O O O Si Si O Si O O Si O O O Si Si Si O Si O O Si O O O O O O O O Si O Si O O Si Si O Si O Si Si O Si O O O Hf O O Hf O O Hf O O O Hf O O Hf Hf Hf O O Hf Hf O O O Hf Hf O O O O O O O Hf O Hf Hf Hf O O O O O O O Hf O O Hf O O Hf O Hf O O O Hf Hf O Hf O O O O O O O O Hf Hf O O Ge Mo Mo O O O Ge O Ge O O O Ge O O O O O O Mo O O Mo O O O O", "tags": "1001110110101101100000101001101011100010000010100111001000101100001101112212211111121222211122112122221221111212122211112211211111112121122221211111111111111111111111111111", "positions_angstrom": [[8.279, 0.02, 13.612], [8.244, 7.063, 5.124], [1.873, 1.411, 6.943], [1.431, 3.801, 11.069], [4.786, 7.523, 17.294], [2.476, 6.406, 10.116], [1.326, 9.439, 7.212], [7.322, 6.308, 10.78], [9.671, 2.542, 9.542], [7.905, 9.722, 8.42], [7.514, 6.743, 16.957], [9.821, 8.393, 6.402], [6.342, 7.584, 10.864], [2.308, 3.274, 12.281], [4.308, 3.884, 6.332], [9.568, 2.727, 12.946], [6.385, 9.011, 15.51], [9.495, 9.501, 8.749], [7.973, 9.884, 5.209], [5.726, 4.216, 5.609], [7.394, 2.097, 5.476], [3.8, 10.243, 7.438], [3.154, 0.569, 11.782], [7.485, 3.846, 7.526], [7.313, 5.839, 9.22], [7.238, 3.66, 5.913], [0.405, 1.994, 6.693], [0.438, 2.426, 10.708], [6.588, 5.194, 11.714], [1.698, 5.361, 7.679], [2.802, 6.85, 11.652], [2.68, 9.256, 8.06], [2.3, 3.801, 9.699], [3.374, 9.754, 10.895], [8.814, 1.574, 10.555], [7.784, 0.582, 7.539], [1.443, 4.853, 6.149], [3.001, 4.612, 5.638], [4.987, 3.497, 13.013], [8.394, 4.509, 5.134], [8.338, 4.94, 8.384], [3.43, 1.327, 7.333], [1.965, 6.646, 8.618], [0.536, 7.417, 8.675], [6.227, 9.18, 10.95], [4.382, 4.26, 7.936], [9.197, 4.059, 9.44], [0.031, 8.687, 7.805], [7.431, 8.528, 7.381], [2.376, 9.687, 9.608], [3.302, 8.38, 11.746], [4.876, 9.773, 10.313], [0.649, 3.451, 6.056], [0.347, 5.81, 5.345], [7.288, 9.793, 9.888], [4.195, 2.248, 6.245], [9.213, 5.822, 5.66], [9.158, 5.789, 7.287], [5.077, 4.62, 11.861], [9.852, 1.128, 5.812], [4.789, 3.777, 10.48], [9.86, 1.622, 11.853], [8.248, 0.815, 5.985], [3.086, 7.684, 8.0], [8.273, 8.459, 5.966], [10.147, 2.132, 8.088], [3.565, 7.278, 16.083], [3.825, 3.464, 9.244], [3.798, 1.894, 8.805], [9.721, 9.647, 13.482], [0.631, 6.08, 18.05], [3.973, 5.807, 12.092], [9.156, 1.028, 22.6], [5.232, 9.865, 23.301], [7.816, 5.446, 19.823], [3.958, 2.722, 24.498], [5.431, 6.185, 22.988], [9.34, 7.314, 19.128], [9.404, 7.746, 22.067], [4.518, 1.653, 18.858], [4.874, 2.722, 17.319], [2.023, 4.019, 19.315], [1.332, 0.77, 16.731], [2.851, 7.748, 24.245], [7.263, 6.678, 14.148], [1.064, 4.398, 22.805], [5.325, 2.652, 22.958], [7.785, 0.985, 24.136], [0.394, 6.394, 22.788], [2.73, 5.899, 16.248], [8.046, 9.594, 20.802], [2.479, 9.85, 17.641], [2.611, 4.401, 24.108], [3.412, 9.703, 24.693], [8.997, 4.015, 22.2], [7.086, 6.901, 21.989], [10.493, 2.596, 23.065], [6.158, 9.391, 17.622], [6.031, 8.134, 23.79], [6.88, 5.973, 24.486], [3.818, 4.305, 22.463], [6.346, 4.371, 22.581], [3.569, 5.672, 18.659], [8.745, 9.506, 24.099], [1.157, 8.343, 23.335], [3.501, 4.626, 20.509], [0.414, 9.444, 20.695], [7.823, 7.651, 20.349], [0.843, 2.346, 19.277], [8.006, 7.607, 23.66], [0.562, 9.125, 17.905], [9.154, 2.655, 24.618], [0.924, 3.744, 14.482], [1.48, 2.731, 24.67], [1.582, 6.156, 24.549], [1.135, 0.739, 23.13], [2.911, 8.304, 19.119], [9.028, 5.463, 17.996], [2.701, 8.613, 16.101], [4.737, 6.249, 20.655], [10.243, 9.835, 22.537], [3.885, 7.775, 22.587], [4.433, 10.38, 17.501], [9.919, 10.387, 16.874], [6.169, 0.042, 24.876], [6.552, 3.074, 16.316], [9.826, 3.969, 19.282], [0.498, 2.252, 21.096], [6.017, 8.175, 19.312], [0.774, 7.831, 19.625], [8.124, 0.667, 19.644], [5.835, 4.896, 15.74], [7.918, 4.299, 23.983], [7.719, 3.526, 14.596], [6.448, 0.924, 22.572], [9.593, 4.786, 16.041], [1.33, 6.463, 20.965], [6.679, 2.738, 24.466], [9.31, 6.031, 23.996], [3.835, 0.926, 22.622], [4.036, 6.013, 24.507], [3.648, 2.02, 12.998], [2.711, 1.121, 24.269], [9.778, 1.214, 18.554], [10.136, 9.662, 15.043], [10.248, 6.536, 12.174], [1.243, 2.426, 15.62], [6.333, 6.588, 15.532], [4.594, 2.993, 20.354], [10.443, 0.242, 12.438], [6.224, 0.539, 19.017], [4.39, 7.239, 19.165], [9.726, 8.193, 12.86], [2.071, 5.154, 17.742], [2.559, 1.108, 18.999], [0.411, 4.981, 11.297], [7.731, 3.835, 17.569], [8.489, 3.949, 20.481], [4.618, 7.14, 14.857], [5.137, 0.838, 13.951], [1.608, 3.462, 17.076], [9.982, 1.974, 15.605], [6.97, 1.046, 15.702], [1.452, 6.878, 12.556], [6.574, 10.374, 14.293], [9.466, 5.486, 13.46], [8.872, 6.601, 11.073], [9.393, 4.026, 14.43], [7.657, 2.448, 20.373], [6.301, 9.541, 12.55], [2.636, 1.744, 14.71], [8.133, 9.865, 17.806]]}, "structure_after_r2SCAN": {"cell_angstrom": [10.5, 10.5, 30.0], "elements": "O O O Si O O O Si Si Si O O O O Si O O O O O O O O O O Si Si O O O Si Si O Si O O Si O O O Si Si Si O Si O O Si O O O O O O O O Si O Si O O Si Si O Si O Si Si O Si O O O Hf O O Hf O O Hf O O O Hf O O Hf Hf Hf O O Hf Hf O O O Hf Hf O O O O O O O Hf O Hf Hf Hf O O O O O O O Hf O O Hf O O Hf O Hf O O O Hf Hf O Hf O O O O O O O O Hf Hf O O Ge Mo Mo O O O Ge O Ge O O O Ge O O O O O O Mo O O Mo O O O O", "tags": "1001110110101101100000101001101011100010000010100111001000101100001101112212211111121222211122112122221221111212122211112211211111112121122221211111111111111111111111111111", "positions_angstrom": [[8.308, -0.481, 13.484], [8.244, 7.063, 5.124], [1.873, 1.411, 6.943], [1.529, 3.672, 11.085], [4.665, 7.102, 17.185], [2.449, 6.404, 10.125], [1.326, 9.439, 7.212], [7.472, 6.262, 10.829], [9.694, 2.542, 9.545], [7.905, 9.722, 8.42], [7.261, 6.881, 16.834], [9.821, 8.393, 6.402], [6.643, 7.612, 11.09], [2.397, 3.11, 12.281], [4.308, 3.884, 6.332], [9.734, 2.614, 12.959], [6.264, 8.931, 15.369], [9.495, 9.501, 8.749], [7.973, 9.884, 5.209], [5.726, 4.216, 5.609], [7.394, 2.097, 5.476], [3.8, 10.243, 7.438], [3.436, 0.486, 11.701], [7.485, 3.846, 7.526], [7.372, 5.892, 9.238], [7.238, 3.66, 5.913], [0.405, 1.994, 6.693], [0.515, 2.336, 10.656], [6.715, 5.101, 11.675], [1.698, 5.361, 7.679], [2.879, 6.754, 11.662], [2.68, 9.256, 8.06], [2.388, 3.808, 9.73], [3.425, 9.624, 10.857], [8.851, 1.578, 10.575], [7.784, 0.582, 7.539], [1.443, 4.853, 6.149], [3.001, 4.612, 5.638], [5.071, 3.452, 12.981], [8.394, 4.509, 5.134], [8.338, 4.94, 8.384], [3.43, 1.327, 7.333], [1.965, 6.646, 8.618], [0.536, 7.417, 8.675], [6.253, 9.156, 10.938], [4.382, 4.26, 7.936], [9.198, 4.048, 9.436], [0.031, 8.687, 7.805], [7.431, 8.528, 7.381], [2.372, 9.677, 9.613], [3.194, 8.334, 11.802], [4.856, 9.363, 10.165], [0.649, 3.451, 6.056], [0.347, 5.81, 5.345], [7.26, 9.845, 9.871], [4.195, 2.248, 6.245], [9.213, 5.822, 5.66], [9.158, 5.789, 7.287], [5.203, 4.55, 11.811], [9.852, 1.128, 5.812], [4.91, 3.694, 10.442], [9.955, 1.544, 11.816], [8.248, 0.815, 5.985], [3.086, 7.684, 8.0], [8.273, 8.459, 5.966], [10.147, 2.132, 8.088], [3.492, 6.975, 15.958], [3.889, 3.446, 9.246], [3.798, 1.894, 8.805], [9.867, 9.464, 13.371], [0.75, 5.668, 18.115], [4.145, 5.781, 11.96], [8.912, 0.515, 22.529], [4.989, 9.351, 23.23], [7.859, 4.973, 19.811], [3.715, 2.209, 24.428], [5.188, 5.672, 22.917], [9.264, 6.909, 18.993], [9.168, 7.248, 22.016], [4.719, 1.038, 18.848], [5.13, 2.228, 17.409], [2.065, 3.539, 19.522], [1.467, 0.47, 16.685], [2.608, 7.234, 24.174], [7.226, 6.388, 14.099], [0.82, 3.885, 22.735], [5.082, 2.139, 22.887], [7.542, 0.472, 24.066], [0.151, 5.881, 22.717], [2.66, 5.602, 16.144], [7.938, 9.068, 20.76], [2.53, 9.474, 17.589], [2.368, 3.888, 24.037], [3.169, 9.189, 24.623], [8.776, 3.464, 22.127], [6.855, 6.396, 21.918], [10.25, 2.083, 22.994], [6.297, 8.82, 17.566], [5.787, 7.62, 23.719], [6.637, 5.459, 24.415], [3.574, 3.792, 22.392], [6.102, 3.857, 22.51], [3.693, 5.083, 18.522], [8.502, 8.993, 24.028], [0.914, 7.83, 23.265], [3.719, 3.964, 20.403], [0.131, 9.079, 20.567], [7.763, 7.125, 20.352], [0.939, 1.875, 19.299], [7.763, 7.094, 23.589], [0.595, 8.796, 17.806], [8.911, 2.142, 24.547], [1.086, 3.562, 14.577], [1.237, 2.218, 24.6], [1.338, 5.643, 24.478], [0.892, 0.226, 23.059], [2.858, 7.796, 19.045], [9.207, 5.035, 18.064], [2.668, 8.324, 15.97], [4.629, 5.77, 20.604], [9.999, 9.322, 22.466], [3.642, 7.262, 22.516], [4.522, 9.846, 17.513], [9.99, 10.106, 16.772], [5.926, -0.471, 24.805], [6.644, 2.796, 16.234], [9.89, 3.535, 19.266], [0.252, 1.685, 21.009], [5.96, 7.614, 19.256], [0.698, 7.472, 19.529], [8.294, 0.108, 19.589], [5.817, 4.609, 15.759], [7.674, 3.785, 23.913], [7.881, 3.45, 14.602], [6.205, 0.41, 22.501], [9.764, 4.584, 16.095], [0.972, 6.134, 20.913], [6.436, 2.224, 24.396], [9.067, 5.518, 23.925], [3.592, 0.412, 22.552], [3.793, 5.5, 24.436], [3.806, 1.904, 12.976], [2.467, 0.608, 24.198], [9.876, 0.855, 18.432], [10.315, 9.51, 14.909], [10.423, 6.34, 12.187], [1.347, 2.128, 15.605], [6.218, 6.318, 15.43], [4.758, 2.289, 20.46], [10.498, 0.141, 12.358], [6.364, -0.103, 19.012], [4.342, 6.742, 19.079], [10.049, 8.047, 12.706], [2.169, 4.791, 17.642], [2.681, 0.638, 18.997], [0.465, 4.807, 11.304], [7.805, 3.638, 17.435], [8.466, 3.412, 20.376], [4.55, 6.851, 14.718], [5.278, 0.96, 14.18], [1.797, 3.098, 17.14], [10.1, 1.734, 15.57], [7.382, 0.878, 15.566], [1.641, 6.521, 12.671], [6.641, 10.294, 14.26], [9.656, 5.393, 13.556], [9.031, 6.408, 11.103], [9.567, 3.888, 14.455], [7.669, 1.924, 20.088], [6.108, 9.782, 12.438], [2.648, 1.462, 14.565], [8.243, 9.482, 17.679]]}, "run_times": ["melt and quench of 2 cells with the learned potential PET-MAD, 64 runs (172 atoms): 2,213 to 8,244 s each on 4 vCPUs (AMD EPYC, Intel Xeon).", "r²SCAN relaxation, 128 runs (172 atoms): 115 to 1,035 s each on 16 vCPUs (AMD EPYC, Intel Xeon).", "HSE06 single point, 4 runs (172 atoms): 483 to 725 s each on 16 vCPUs (AMD EPYC, Intel Xeon)."]}